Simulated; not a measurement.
{"formula": "In2Ge2O7", "space_group": "Fd-3m", "property": "point defect", "of": {"defect": "Sb on Ge's site"}, "method": {"name": "r²SCAN supercell at one k-point, searched from several starting structures in PBEsol, relaxed in VASP, given its energies by single points in our DFT code, corrected for its size, and set against HSE06's band edges", "program": "VASP 6.6.1 for the supercells' structures, with our DFT code for their energies, our DFT code for the band edges and the permittivity, and pydefect 0.10.1 for the correction", "known_error": "Twenty donors' levels were 0.15 eV from measured ones on average, but the seven deeper than 0.1 eV were 0.4 off and the worst 1.4; formation energies were 0.5 eV off for Schottky and Frenkel pairs, nearly all in halides, and a like calculation of neutral oxygen vacancies was 0.8 eV off. All those tests but the oxygen vacancies' had VASP's energies for the supercells, and not our DFT code's. The cells weren't relaxed again in our DFT code, which would usually change the energies only slightly."}, "notes": ["Charges from +1 to −1 were calculated, in a supercell of 88 atoms whose images lie 9.7 Å apart. There, at one mean-value k-point, away from Γ, VASP relaxed nine defect structures with PBEsol, and then, with r²SCAN, the best at each charge that the defect held. A relaxation stops, often at its first step in the second functional, once it is predicted to gain under 4 meV more in the first or 8 meV in the second, and that gain is counted. One that runs out of steps may have up to 50 meV left. The size correction (after Kumagai and Oba) uses a static permittivity of 19.8.", "The remaining notes are on the crystal's structure and ground state.", "The gap of an oxide of Zn, Cd, In or tetravalent Sn in r²SCAN is often half the real one."], "caution": "Some of these results are doubtful; see the notes after them.", "values": {"host_band_gap_eV": 3.09, "stable_charges": [1, 0], "further_charges_may_be_stable": true, "transition_levels": [{"charges": "+1/0", "above_valence_band_eV": 3.08, "below_conduction_band_eV": 0.01, "kind": "shallow donor"}], "formation_energy_with_fermi_level_at_valence_band_top_eV": {"+1": -2.55, "0": 0.53}, "formation_energy_with_fermi_level_in_mid_gap_eV": -1.01, "growth_for_these_energies": {"favours_the_defect": "most", "chemical_potentials_from_elements_at_0_K_eV": {"Sb": -0.22, "Ge": -1.11}, "in_equilibrium_with": ["solid In₂O₃ from the Materials Project", "solid Sb₂O₃ from the Materials Project", "solid InSbO₄ from Alexandria"]}}, "structure": {"origin_choice": 2, "cell": {"a": 9.738}, "sites": [["In", "16c", 0, 0, 0], ["Ge", "16d", 0.5, 0.5, 0.5], ["O", "8a", 0.125, 0.125, 0.125], ["O", "48f", 0.4214, 0.125, 0.125]], "relaxed_in": "r²SCAN", "starting_structure": "a calculated one from the Materials Project"}, "ground_state": {"method": "r²SCAN", "program": "our DFT code", "energy_above_hull_meV_per_atom": 0, "magnetic_order": "none"}, "notes_on_the_results": {"notes": ["Aligned by the mean electrostatic potential, HSE06's valence-band top lies 0.80 eV below r²SCAN's, and its conduction-band bottom 0.21 eV above r²SCAN's, whose gap is 2.07 eV with the supercell's settings. Unless it is said below, a deep level stays put while those edges move, so its depth changes by that edge's shift.", "The formation energies and levels are from single points in our DFT code with r²SCAN, at the same k-point, on the structures that VASP relaxed: the perfect cell's and the defect's at a charge of +1. The elements' energies are our DFT code's too, as the chemical potentials are. The structures, the spins, the orbitals that decide which states count and the band masses are VASP's. So are r²SCAN's own gap and band edges above.", "The level (+1/0) is shallow: no deeper state of its electron was found by a search that began in PBEsol, and a hydrogen-like model with a calculated band mass of 0.23 free-electron masses binds it by under 0.01 eV.", "At a charge of +1, it has 6 O at 1.95 Å, where Ge had 6 O at 1.88 Å.", "At a charge of −1 the extra electrons spread widely from each of the search's usual starting structures that settled in PBEsol, whose conduction band lies too low. So three distorted starting structures were relaxed again at a k-point where that band lies 1.35 eV higher. None gave a settled structure with those electrons localised in the gap. A DX centre isn't ruled out.", "O₂ is taken as no richer than at 1000 K and 1 bar, and all else is at 0 K. With the Fermi level less than 2.55 eV above the valence-band top its energy is below zero, so it would form until it had pushed the Fermi level back.", "Only the nearest neighbours are listed, so longer bonds may be left out. HSE06 often makes so wide a gap too narrow, by a few tenths of an eV or, in the widest, by over 2 eV, so levels may lie further from one edge or both than is given, and one just inside the true gap may be missed. The edges' error also passes into the formation energies of charged states, and of those with a shallow or localised carrier."]}, "run_times": {"this_property": ["Our DFT code, r²SCAN single point, 3 runs: from 5 s (22 atoms, 4×4×4 k-mesh) to 44 s (88 atoms, 1 k-point) on 4 vCPUs, summing to 81 s.", "Our DFT code, HSE06 single point with band energies (22 atoms, 4×4×4 k-mesh, bands at 1 k-point): 37 s on 16 vCPUs (AMD EPYC).", "Our DFT code, r²SCAN single point with band energies (22 atoms, 5×5×5 k-mesh, bands at 4 k-points): 7 s on 4 vCPUs (AMD EPYC 9R45).", "Our DFT code, r²SCAN DFPT Γ-point phonons, permittivity and Born charges with their ground state (22 atoms, 4×4×4 k-mesh, further k-points of its own for the field's response): 2.2 min on 4 vCPUs (Intel Xeon).", "pydefect, finite-size charge corrections, 9 runs: 2 to 3 s each on 4 vCPUs (AMD EPYC), summing to 21 s.", "Its runs, timed or not, include those on the perfect crystal, and any on an element, but not those behind its hull of competing phases."]}}